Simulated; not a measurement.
{"formula": "Cu2ICl3", "space_group": "Pm", "property": "band gap", "method": {"name": "HSE06, without phonons or spin–orbit coupling", "program": "dft", "known_error": "In our tests on 44 magnetic insulators of 3d metals, HSE06 missed the measured gap, mostly an edge of absorption, by 0.7 eV on average, and was usually too wide."}, "notes": ["Whether the gap is direct is judged in the zone of the magnetic cell, which is 4 times as large as the crystal's primitive cell and folds its bands.", "Spin–orbit coupling, which is left out, may narrow this gap.", "In our tests on 207 iodides, it took 0.2 eV off the gap in the median, and up to 0.5.", "HSE06 with spin–orbit coupling isn't set up here for magnets.", "The remaining notes are on the crystal's structure and ground state.", "r²SCAN binds monovalent Cu in halides too weakly against divalent Cu and the metal, by 0.3 to 0.5 eV for each Cu atom in our tests against measurement. So it makes the real CuCl, CuBr and CuI unstable, and halides with less Cu too stable.", "The ground state's band edges weren't searched for again with spin–orbit coupling, so its gap with that may be too wide. The ground state's two gaps alone don't show whether spin–orbit coupling has inverted the bands.", "r²SCAN+rVV10 can choose the wrong magnetic order, or give one to a crystal that really has none."], "caution": "The crystal's structure or ground state is in some doubt; see the notes after the results.", "values": {"band_gap_eV": 1.39, "gap_type": "indirect", "least_direct_gap_eV": 1.45, "band_gap_with_spin_orbit_eV": null, "sizes_of_the_largest_moments_within_atomic_spheres_μB": {"Cu": 0.65, "I": 0.18, "Cl": 0.14}}, "structure": {"cell": {"a": 7.172, "b": 3.382, "c": 6.931, "beta": 120.6}, "sites": [["Cu", "1a", 0, 0, 0], ["Cu", "1b", 0.4753, 0.5, 0.4808], ["I", "1a", 0.7393, 0, 0.4653], ["Cl", "1a", 0.2698, 0, 0.4977], ["Cl", "1b", 0.2174, 0.5, -0.0001], ["Cl", "1b", 0.7821, 0.5, -0.0037]], "relaxed_in": "r²SCAN+rVV10", "starting_structure": "a calculated one from the Open Quantum Materials Database"}, "ground_state": {"method": "r²SCAN+rVV10", "program": "dft", "energy_above_hull_meV_per_atom": 26, "band_gap_eV": 0.15, "band_gap_with_spin_orbit_eV": 0.08, "magnetic_order": "antiferromagnetic"}, "notes_on_the_results": {"notes": ["The remaining notes are on the crystal's structure and ground state.", "A non-collinear magnetic order, of which none was calculated, is likely to be lower.", "In its magnetic order, a distortion strains the crystal by up to 0.3% and shifts atoms by up to 0.03 Å, which is averaged out in the structure that is given."]}, "run_times": {"this_property": ["HSE06 single point with band energies, 2 runs (24 atoms, 18 k-points, spin-polarised): 2.3 min (bands at 9 k-points) and 2.8 min (bands at 14 k-points) on 32 vCPUs (Intel Xeon)."]}}